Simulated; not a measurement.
{"step": "Ir(cod)(Cp)* + O* → Ir(cyclo[CCH2CH2CHCHCH2CH2CH])(Cp)* + OH*", "covered_by": "O*, 14 in the cell, or 7.7 a nm²", "abbreviations": {"cod": "1,5-cyclooctadiene, C8H12", "Cp": "cyclopentadienyl, C5H5"}, "face": "Ir(211)", "about": "Part of a network of reactions for the thermal atomic layer deposition of Ir on itself. The slab was cut from the crystal at rev-vdW-DF2's lattice (a = 3.859 Å), and is 8.5 Å thick, with its lowest 50% of atoms held. It has (111) terraces three atoms wide, between (100) steps. In rev-vdW-DF2's tests of this slab with Cl, CO and an adatom, a finer k-mesh than the energies' moved an energy of adsorption by up to 0.008 eV (0.4%), a wider cell (where the site was the same) by 0.009 eV (0.5%), and more held layers by 0.02 eV (1.2%), where the percentages are of those energies' mean size.", "method": "Plane-wave PAW DFT in our DFT code. rev-vdW-DF2 made the structures and vibrations, from starts that learned potentials proposed, and r²SCAN+rVV10, optB88-vdW and RPBE are single points on those structures. optB88-vdW is close kin to rev-vdW-DF2, so their agreement shows little. RPBE has no dispersion, so it binds large fragments too weakly, to the slab and to each other. A star marks what is adsorbed. Energies are electronic, with no zero-point energy unless they say so. PET-MAD ran with D3 dispersion. The slab is Ir120, with its lowest 60 atoms held, in a cell of 1.82 nm² by 30 Å, with a dipole correction. Its k-mesh is 2×2 shifted for structures and 2×2 shifted for energies, which are extrapolated from a Gaussian smearing of 0.2 eV. Each energy had a search for lower electronic states. rev-vdW-DF2's also tested for a magnet, and the other methods have spin only where it found one. In a bond or a structure the slab's atoms are marked (s) and the layer's (l), and z is from the slab's highest atom under the layer alone. Atoms count as bonded within 1.22 times the sum of their covalent radii plus 0.1 Å, and hollows of different stacking aren't told apart. Wavenumbers are with the slab held still, so by the reduced mass the stretch of a bond to one of its atoms is too low, by up to about half where that atom is much the lighter. The layer is held still too, so the stretch of a heavy atom's bond to one of its light atoms can be several times too low. The layer's copies are spectators, and whatever the equation names is added to them. Every structure has that same count, which stay whole on the slab but are arranged anew, and its energy is taken against the layer alone, as its own search arranged it, which needn't be the lowest way. What is added can squeeze the spectators into the rest of a small cell, which can cost more than on a wide face at this coverage. Only a metal atom that is added, bare or in a complex, may bond to spectators, and not if one of its ligands is their like. Any other bond to one counts as another species, and so as another step. Whether such a layer would form, or last at a process's temperature, isn't tested here. Each reactant and product is at its lowest found, in a cell of its own with the whole layer. But Ir(cod)(Cp)* was sought by landing the free molecule, so a lower form may lie behind a barrier. A path may pass through such a form, and the values still count from the given one.", "the_layer_alone_in_rev-vdW-DF2": {"copies_by_their_bonds": {"O to 2 Ir": 10, "O to 3 Ir": 4}}, "search": "The learned potential PET-MAD began 18 scans and 40 guesses with the bonds half made, tried tops in 64 further arrangements of the spectators, and refined the lowest. A further search put DFT's top on the clean face among the spectators. DFT tried only the lowest few paths, and a lower one may exist. Moves between sites, of the spectators too, are taken to be faster than the step.", "known_errors": ["Against 15 barriers of small molecules on Ru, Rh, Ir and NiAl, derived from measurements (three are those of functionals that match molecular beams, one of them RPBE), the mean absolute error was 0.41 eV (46% of the mean size) in rev-vdW-DF2, 0.50 (55%) in r²SCAN+rVV10, 0.35 (39%) in optB88-vdW and 0.16 (18%) in RPBE. On average rev-vdW-DF2 put the 7 from the gas 0.56 eV (77%) too low, the 5 splittings on the surface 0.29 eV (31%) too low and the 3 recombinations 0.28 eV (22%) too high. In rev-vdW-DF2, 29 differences between them of over 0.2 eV (0.87 on average) were 58% off, and 86% had the right sign. So rev-vdW-DF2 missed our pass mark (0.2 eV and 25%, with differences under 50% off and 85% right in sign). RPBE met it. Trends between faces are barely tested. No measured case had a halogen, a precursor or a large ligand, or was on Mo or a silicide.", "In all 26 whole reactions that were checked against tabulated enthalpies (of metal halides, carbonyls and RuO₄), all four methods put the way from the gaseous precursor to the film too far uphill, by a mean 1.6 to 1.9 eV a molecule (47% to 57% of the mean size). Their spread doesn't show this error, and how it's shared among the steps is unknown.", "That check is of clean faces. Among spectators only two values were checked, water's binding among O on Ru and CO's barrier to burning among O on Rh (with 0.44 of a layer, against the measured 0.5), and the mean absolute error was 0.18 eV (20% of the mean size) in rev-vdW-DF2, 0.33 (37%) in r²SCAN+rVV10, 0.18 (21%) in optB88-vdW and 0.27 (30%) in RPBE. These are too few for a pass.", "A lower arrangement may exist. A fragment that is no step's reactant has seldom had such a start.", "Of 161 random states and tops on covered faces, a search twice as long from another seed found one lower by over 0.1 eV for 29 (18%), by 1.12 eV at most, and only a higher one for 25. It found one for 1 of the 2 that had none.", "In 14 random cases with no spin in the narrower cells, VASP's r²SCAN+rVV10 gave the saddles' heights over their two ends within 0.008 eV of this program's on average (1.0% of their mean size), and 0.04 eV at worst."], "outcome": "The top is a saddle that was converged on DFT's forces, with a negative curvature along its mode. DFT relaxations from its two sides gave the structures before and after it. Those could stop at 0.05 eV/Å, so either may be a shelf and no true minimum.", "top_above_the_reactants_eV": {"covered": {"rev-vdW-DF2": 0.97, "r²SCAN+rVV10": 1.0, "optB88-vdW": 1.0, "RPBE": 0.58, "range": "0.42 eV, 47% of their mean size (0.03 eV without RPBE)"}, "clean": {"rev-vdW-DF2": 0.98, "r²SCAN+rVV10": 1.01, "optB88-vdW": 1.1, "RPBE": 1.25}}, "rise_of_the_top_from_the_clean_face_eV": {"rev-vdW-DF2": 3.54, "r²SCAN+rVV10": 3.89, "optB88-vdW": 3.03, "RPBE": 1.5, "range": "2.39 eV, 80% of their mean size (0.86 eV without RPBE)", "signs": "agree"}, "rates": {"about": "By transition-state theory, at kT/h over the highest in free energy of the top and the two sides, with no tunnelling, diffusion or count of equivalent paths. Where two fragments meet, a constant is per site, and is to be multiplied by both coverages. The adsorbate's atoms vibrate harmonically on a rigid slab, with imaginary modes and those under 50 cm⁻¹ raised to that, which understates the entropy of what is loosely bound. They leave out the layer's own vibrations and the entropy of its arrangements. The products apart have no energy here, so no rise to them is counted.", "°C": [200, 300, 400], "forward": {"rev-vdW-DF2_zero_point_change_to_the_top_eV": -0.15, "rev-vdW-DF2_prefactor_over_the_top_at_300_°C_per_s": "1.5e+13", "log10_rate_constant_per_s": {"rev-vdW-DF2": [4.4, 5.9, 7.1], "r²SCAN+rVV10": [4.0, 5.7, 6.8], "optB88-vdW": [4.0, 5.7, 6.8], "RPBE": [8.5, 9.4, 10.0], "range": [4.5, 3.7, 3.2], "range_without_RPBE": [0.4, 0.2, 0.3]}}}, "in_rev-vdW-DF2": {"apart": {"Ir(cod)(Cp)*": "C to 1 Ir", "O*": "O to 3 Ir"}, "along_the_path": {"before": {"eV_against_the_top_on_the_structures_mesh": -0.54, "parting_C4–H5_Å": 1.1, "forming_H5–O32_Å": 2.32, "bonded": "O to 2 Ir"}, "top": {"eV_against_the_top_on_the_structures_mesh": 0.0, "parting_C4–H5_Å": 1.35, "forming_H5–O32_Å": 1.21, "bonded": "O to 2 Ir"}, "after": {"eV_against_the_top_on_the_structures_mesh": -0.32, "parting_C4–H5_Å": 2.65, "forming_H5–O32_Å": 0.98, "bonded": "O to 2 Ir"}}, "at_the_top": {"bonds_to_the_slab_Å": {"O32–Ir(s)": [1.99, 2.02]}, "own_bonds_Å": {"Ir1–C2": 2.17, "Ir1–C4": 2.02, "C2–C4": 1.42, "C4–H5": 1.35, "C4–C6": 1.51, "C6–C9": 1.54, "Ir1–C12": 2.16, "C9–C12": 1.51, "Ir1–C14": 2.15, "C12–C14": 1.44, "C14–C16": 1.53, "C2–C19": 1.52, "C16–C19": 1.55, "Ir1–C22": 2.23, "Ir1–C24": 2.25, "C22–C24": 1.43, "Ir1–C26": 2.3, "C24–C26": 1.44, "Ir1–C28": 2.29, "C26–C28": 1.42, "Ir1–C30": 2.22, "C22–C30": 1.44, "C28–C30": 1.43, "H5–O32": 1.21}, "bader_charge_e": 0.25, "bader_charges_e": {"Ir1": 0.63, "C2": -0.07, "C4": -0.25, "C6": 0.04, "C9": 0.05, "C12": -0.08, "C14": -0.1, "C16": 0.05, "C19": 0.05, "C22": -0.07, "C24": -0.09, "C26": -0.07, "C28": -0.04, "C30": -0.09, "O32": -0.81}, "work_function_eV": {"the_layer_alone": 6.82, "with_it": 4.67}, "wavenumbers_cm-1": "1161i 15 26 28 46 54 70 87 103 142 167 186 249 282 292 304 322 329 343 404 426 464 466 479 543 551 562 576 649 699 716 782 796 801 807 814 817 818 834 840 868 882 889 901 905 949 979 981 987 994 997 1032 1039 1044 1055 1067 1106 1130 1158 1167 1185 1200 1231 1236 1248 1276 1287 1304 1320 1331 1342 1348 1396 1399 1405 1410 1424 1428 1430 1460 2917 2923 2945 2960 2963 2973 2990 3000 3025 3037 3041 3079 3141 3146 3155 3162", "to_the_nearest_spectators_Å": ["H31–O(l) 2.43", "O32–O(l) 2.66", "O32–O(l) 2.74"], "structure_Å": "Ir1 0.00 0.00 3.99; C2 1.15 -1.83 4.16; H3 0.73 -2.58 3.48; C4 1.85 -0.72 3.63; H5 2.05 -0.71 2.29; C6 3.07 -0.04 4.19; H7 3.80 0.11 3.37; H8 3.58 -0.68 4.93; C9 2.64 1.33 4.75; H10 3.32 1.64 5.57; H11 2.72 2.09 3.96; C12 1.21 1.29 5.24; H13 0.74 2.27 5.34; C14 0.66 0.22 6.02; H15 -0.20 0.49 6.64; C16 1.44 -1.00 6.53; H17 1.05 -1.26 7.53; H18 2.49 -0.72 6.68; C19 1.33 -2.24 5.61; H20 0.45 -2.84 5.90; H21 2.21 -2.90 5.73; C22 -1.42 0.92 2.54; H23 -1.08 1.61 1.77; C24 -1.85 1.28 3.85; H25 -1.91 2.29 4.25; C26 -2.24 0.08 4.53; H27 -2.61 0.01 5.55; C28 -2.02 -1.02 3.65; H29 -2.21 -2.07 3.87; C30 -1.49 -0.51 2.43; H31 -1.24 -1.11 1.55; O32 2.67 -0.66 1.26; Ir(s) 1.89 0.65 -0.02; Ir(s) 2.53 -2.21 -0.03; O(l) 0.49 -2.56 0.65; O(l) 4.95 -0.23 -0.05; O(l) 1.85 1.96 1.39"}}, "notes": ["Ir(cod)(Cp)* is bound differently on the clean face (Ir to 5 Ir; C to 1 Ir (×5)), so the two faces' values are of unlike states.", "Some of the clean face's values are from a cell of another width.", "The two faces' tops are bound in unlike ways, so their difference includes a change of path."], "doubts": ["Some of these results are doubtful; see the notes after them."], "notes_on_the_results": {"doubts": ["Ir(cod)(Cp)* on the clean face has a ring that lies on the slab, and holds its Ir by only one carbon, so it's well on the way to splitting."]}, "run_times": ["a search for a fragment's layers with the learned potential PET-MAD (158 atoms): 4,424 s on 16 vCPUs (AMD EPYC).", "anneals by molecular dynamics, and relaxations with a learned potential, and not DFT (134 atoms): 85 s on one shared H100.", "relaxations with a learned potential, and not DFT (134 atoms): 1 s on one shared H100.", "rev-vdW-DF2 relaxation of a slab in our DFT code, 4 runs (134 atoms): 183 to 268 s each on 16 vCPUs (AMD EPYC, Intel Xeon).", "rev-vdW-DF2 single point on a slab in our DFT code, with a search for lower electronic states, 3 runs (134 atoms): 190 to 1,810 s each on 16 vCPUs (AMD EPYC, Intel Xeon).", "a search for a fragment's poses with the learned potential PET-MAD (151 atoms): 768 s on 16 vCPUs (AMD EPYC).", "a search for a step's saddles with the learned potential PET-MAD, 3 runs (152 to 166 atoms): 1,291 to 6,408 s each on 16 vCPUs (AMD EPYC, Intel Xeon).", "a search for a fragment's poses among spectators with the learned potential PET-MAD (165 atoms): 1,190 s on 16 vCPUs (Intel Xeon).", "rev-vdW-DF2 search for a saddle and its ends in our DFT code, with the learned potential PET-MAD choosing the steps (166 atoms): 12,505 s on 16 vCPUs (Intel Xeon).", "r²SCAN+rVV10 single point on a slab in our DFT code, with a search for lower electronic states, 2 runs (134 to 166 atoms): 535 to 558 s each on 16 vCPUs (Intel Xeon).", "optB88-vdW single point on a slab in our DFT code, with a search for lower electronic states, 2 runs (134 to 166 atoms): 183 to 206 s each on 16 vCPUs (AMD EPYC, Intel Xeon).", "RPBE single point on a slab in our DFT code, with a search for lower electronic states, 2 runs (134 to 166 atoms): 107 to 120 s each on 16 vCPUs (AMD EPYC, Intel Xeon).", "a run of our DFT code that needed more memory (166 atoms): 817 s on 16 vCPUs (AMD EPYC).", "rev-vdW-DF2 single point on a slab in our DFT code, with a search for lower electronic states (166 atoms): 360 s on 32 vCPUs (AMD EPYC).", "rev-vdW-DF2 force constants of an adsorbate by finite differences in our DFT code, 6 runs (166 atoms): 1,537 to 3,007 s each on 16 vCPUs (AMD EPYC, Intel Xeon)."]}